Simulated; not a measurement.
{"formula": "Rb2TiBr6", "space_group": "Fm-3m", "property": "phonon spectrum", "method": {"name": "harmonic phonons by finite displacements in r²SCAN+rVV10", "program": "The DFT code for the forces and phonopy 4.13 for the interpolation, with our own scripts for the force constants and sums", "known_error": "In our tests of r²SCAN on insulators without moments, the highest optical frequency at Γ, without any longitudinal shift, was typically 1.3% from the measured one (91 crystals) and the entropy at 298 K 1.2% (62), with nine in ten within about 6 and 4%, but one soft polar mode was 30% too low."}, "notes": ["The force constants are from frozen waves at 6 distinct wavevectors, on a superlattice that is at least 20 Å across.", "The LO–TO splitting is from Born charges and ε∞ found by perturbation theory with r²SCAN.", "The optical frequencies at Γ are without the shift of the longitudinal modes.", "The sums over the modes are given whether or not the crystal survives to each temperature, and leave out anharmonicity and thermal expansion.", "An instability between the calculated wavevectors could be missed, as could a weak one to a uniform strain.", "The Debye temperature is that of a Debye spectrum with the same mean frequency, and can lie far from the usual one, which rests on the sound waves.", "The dispersion's lines are in the reciprocal axes of the conventional cell, and run from Γ up to the wave that doubles the primitive cell. A point with * is interpolated, which is least sure for the lowest branches, and can make a real mode imaginary. At ζ = 0 the longitudinal modes have their shift for that direction.", "The remaining notes are on the crystal's structure and ground state.", "The gap of a halide in r²SCAN+rVV10 is typically 25 to 35% too narrow, by our tests."], "structure": {"cell": {"a": 10.394}, "sites": [["Rb", "8c", 0.25, 0.25, 0.25], ["Ti", "4a", 0, 0, 0], ["Br", "24e", 0.2416, 0, 0]], "relaxed_in": "r²SCAN+rVV10", "starting_structure": "a calculated one from the Materials Cloud three-dimensional crystals database, as copied in the data set Massive Atomic Diversity"}, "values": {"has_imaginary_modes": false, "highest_frequency_cm-1": 304, "optical_frequencies_at_gamma_cm-1": [23, 23, 23, 55, 55, 55, 61, 61, 61, 70, 70, 70, 120, 120, 120, 127, 127, 127, 141, 141, 202, 255, 255, 255], "highest_longitudinal_frequency_at_gamma_cm-1": 303, "frequencies_at_zone_boundary_cm-1": {"X": [25, 38, 38, 45, 45, 54, 55, 55, 57, 64, 64, 71, 74, 77, 77, 111, 111, 119, 121, 123, 123, 144, 167, 196, 257, 257, 265], "L": [25, 25, 36, 36, 42, 53, 58, 58, 59, 59, 60, 62, 68, 80, 80, 115, 115, 116, 120, 120, 131, 152, 152, 198, 238, 238, 304]}, "dispersion_cm-1": {"(ζ, 0, 0)": {"ζ = 0": [0, 0, 0, 23, 23, 23, 55, 55, 55, 61, 61, 70, 70, 70, 71, 120, 120, 120, 127, 127, 130, 141, 141, 202, 255, 255, 303], "ζ = 1/2": [24, 26, 26, 37, 39, 39, 55, 55, 55, 61, 61, 72, 72, 73, 73, 116, 116, 120, 125, 125, 125, 142, 154, 199, 256, 256, 285], "ζ = 1": [25, 38, 38, 45, 45, 54, 55, 55, 57, 64, 64, 71, 74, 77, 77, 111, 111, 119, 121, 123, 123, 144, 167, 196, 257, 257, 265]}, "(ζ, ζ, 0)": {"ζ = 0": [0, 0, 0, 23, 23, 23, 55, 55, 55, 61, 61, 70, 70, 70, 71, 120, 120, 120, 127, 127, 130, 141, 141, 202, 255, 255, 303], "ζ = 1/2": [24, 36, 37, 39, 41, 48, 54, 56, 58, 60, 61, 68, 70, 74, 80, 115, 116, 116, 119, 124, 128, 151, 152, 198, 238, 259, 291], "ζ = 1": [25, 38, 38, 45, 45, 54, 55, 55, 57, 64, 64, 71, 74, 77, 77, 111, 111, 119, 121, 123, 123, 144, 167, 196, 257, 257, 265]}, "(ζ, ζ, ζ)": {"ζ = 0": [0, 0, 0, 23, 23, 23, 55, 55, 55, 61, 61, 70, 70, 70, 71, 120, 120, 120, 127, 127, 130, 141, 141, 202, 255, 255, 303], "ζ = 1/4*": [18, 18, 32, 32, 33, 37, 54, 55, 55, 62, 62, 67, 71, 75, 75, 118, 118, 118, 123, 123, 131, 146, 146, 200, 248, 248, 304], "ζ = 1/2": [25, 25, 36, 36, 42, 53, 58, 58, 59, 59, 60, 62, 68, 80, 80, 115, 115, 116, 120, 120, 131, 152, 152, 198, 238, 238, 304]}}, "density_of_states": {"bin_width_cm-1": 20, "percent_of_modes": [1, 12, 22, 21, 0, 12, 10, 7, 1, 3, 0, 0, 7, 1, 2, 0]}, "mean_frequency_cm-1": 104, "mean_frequency_by_element_cm-1": {"Rb": 57, "Ti": 218, "Br": 101}, "debye_temperature_of_the_mean_frequency_K": 200, "widest_gap_cm-1": 36, "branch_groups": [{"branches": 15, "range_cm-1": [0, 80], "kinetic_energy_percent": {"Br": 58, "Rb": 40}}, {"branches": 6, "range_cm-1": [111, 131], "kinetic_energy_percent": {"Br": 93}}, {"branches": 2, "range_cm-1": [141, 167], "kinetic_energy_percent": {"Br": 99}}, {"branches": 1, "range_cm-1": [196, 202], "kinetic_energy_percent": {"Br": 100}}, {"branches": 3, "range_cm-1": [238, 304], "kinetic_energy_percent": {"Ti": 75, "Br": 24}}], "zero_point_energy_meV_per_atom": 19.4, "vibrational_free_energy_meV_per_atom": {"50 K": 17, "100 K": 8, "200 K": -24, "298 K": -68, "600 K": -248, "1000 K": -546}, "vibrational_entropy_J_per_K_mol_atoms": {"50 K": 11.0, "100 K": 23.0, "200 K": 38.3, "298 K": 47.8, "600 K": 65.0, "1000 K": 77.7}, "isochoric_heat_capacity_J_per_K_mol_atoms": {"50 K": 14.2, "100 K": 20.2, "200 K": 23.4, "298 K": 24.2, "600 K": 24.8, "1000 K": 24.9}, "isochoric_specific_heat_at_298_K_J_per_g_K": 0.312, "mean_on_site_force_constant_N_per_m": {"Rb": 18, "Ti": 153, "Br": 63}, "rms_displacement_along_one_axis_at_298_K_Å": {"Rb": 0.186, "Ti": 0.142, "Br": 0.17}, "rms_displacement_along_one_axis_at_0_K_Å": {"Rb": 0.061, "Ti": 0.051, "Br": 0.055}}, "ground_state": {"method": "r²SCAN+rVV10", "program": "dft", "energy_above_hull_meV_per_atom": 0, "magnetic_order": "none"}, "notes_on_the_results": {"notes": ["The zone's boundary is listed only where a wave doubles the cell. The softest mode there has 100% of its kinetic energy on Br, and moves the atoms mostly across the wavevector. Br moves furthest."]}, "run_times": {"this_property": ["r²SCAN+rVV10 single point (9 atoms, 128 k-points): 11 s on 4 vCPUs (AMD EPYC).", "r²SCAN+rVV10 single point, 22 runs: from 9 s (9 atoms, 128 k-points) to 51 s (36 atoms, 32 k-points) on 16 vCPUs, summing to 10 min.", "r²SCAN DFPT permittivity and Born charges with their ground state (9 atoms, 4×4×4 k-mesh, further k-points of its own for the field's response): 21 s on 4 vCPUs (AMD EPYC).", "phonopy, phonon spectrum and thermal properties from given force constants (9 atoms): 2 s on 4 vCPUs (AMD EPYC).", "phonopy, phonon density of states from given force constants (9 atoms): 3 s on 4 vCPUs (AMD EPYC).", "phonopy, phonon dispersion from given force constants (9 atoms): 2 s on 4 vCPUs (AMD EPYC).", "Together these used 2.8 vCPU-hours."]}}